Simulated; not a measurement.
{"formula": "AgBr", "space_group": "Fm-3m", "property": "the optical frequencies, with the atoms that move in each", "method": {"name": "lattice dynamics at Γ, starting from the crystal as relaxed in PBE+D3", "program": "our DFT code", "run_in": "PBE+D3", "as_run": ["Our DFT code calculated the vibrations at Γ by perturbation theory in PBE+D3, for the relaxed crystal."], "in_general": "The harmonic frequencies at the zone centre of the primitive cell are calculated in the ground state's own method and magnetic order, for a metal or an insulator. They leave out the longitudinal shift, anharmonicity and the rest of the zone, so they can't show that a crystal is stable. Against 15 or more crystals' measurements, r²SCAN's and HSE06's highest frequency was typically 2 or 3% off, more if soft. Our DFT code gives the force constants, or VASP the forces on displaced atoms, from which our own scripts take them. The scripts impose the crystal's symmetry and the acoustic sum rule, and find the modes."}, "notes": ["Our DFT code calculated the vibrations at Γ by perturbation theory in PBE+D3, for the relaxed crystal."], "structure": {"cell": {"a": 5.732}, "sites": [["Ag", "4a", 0, 0, 0], ["Br", "4b", 0.5, 0.5, 0.5]], "relaxed_in": "PBE+D3", "starting_structure": "a measured one from the Crystallography Open Database"}, "values": {"lowest_optical_vibration_at_Γ_in_cm⁻¹": 87, "highest_vibration_at_Γ_without_the_longitudinal_shift_in_cm⁻¹": 87}, "notes_on_the_results": {"notes": ["Optical vibrations at Γ in cm⁻¹: 87 (×3). Its kinetic energy is 57% Br and 43% Ag. In a polar crystal these are the transverse frequencies.", "Each element's frequency in cm⁻¹, if one of its atoms moved in every primitive cell, all in step, with the other atoms held, as a root mean square over sites and directions: Ag 57 and Br 66. The root mean square of all the frequencies at Γ, with the three acoustic ones as zero, is 62 cm⁻¹."]}, "run_times": {"this_calculation": ["Our DFT code, PBE+D3 DFPT Γ-point phonons with their ground state (2 atoms, 7×7×7 k-mesh): 2 s on 4 vCPUs (Intel Xeon)."]}}